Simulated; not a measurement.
{"formula": "SrSbAs", "space_group": "Cm", "property": "optical response and colour of a metal", "method": {"name": "r²SCAN+rVV10", "program": "dft", "known_error": "In our tests on 21 metals, its reflectance near 633 nm missed the measured one by 4 percentage points in the median, but by 19 to 28 in copper, TiN and AuAl₂, and in an earlier test by 38 in VN."}, "notes": ["The spectrum is that of independent particles, without local fields or spin–orbit coupling. The free electrons' damping isn't calculated, but taken as 0.1 eV. The transitions between bands are smeared by 0.1 eV, and their lifetimes, which would smooth peaks and dips, are left out.", "A reflectance is a flat surface's at normal incidence, and the colour is that of its mirror reflection in daylight. They and ε are means over polarisations. The film is free-standing and has that mean ε, and the sunlight is AM1.5G. The sphere is far smaller than the wavelength, and a value for a range is a mean over photon energy."], "caution": "Some of these results are doubtful; see the notes after them.", "structure": {"cell": {"a": 17.989, "b": 4.002, "c": 4.791, "beta": 88.65}, "sites": [["Sr", "2a", 0, 0, 0], ["Sr", "2a", 0.2787, 0, 0.9664], ["Sb", "2a", 0.1376, 0, 0.4978], ["Sb", "2a", 0.4317, 0, 0.4994], ["As", "2a", 0.6381, 0, 0.8805], ["As", "2a", 0.8304, 0, 0.4571]], "relaxed_in": "r²SCAN+rVV10", "starting_structure": "a calculated one from the Alexandria database"}, "values": {"unscreened_plasma_energy_of_free_electrons_eV": null, "polarisation_of_plasmon_and_onset": "none, as they are those of the mean ε", "lowest_plasmon_eV": null, "interband_onset_eV": null, "reflectance_percent": {"450 nm": 46, "550 nm": 40, "633 nm": 39, "650 nm": 39}, "permittivity_at_633_nm": {"ε1": 12, "ε2": 11}, "interband_ε2": {"0.5 eV": 9.5, "0.75 eV": 11, "1 eV": 9.7, "1.25 eV": 8.6, "1.5 eV": 11, "2 eV": 11, "3 eV": 16, "5 eV": 9.8}, "colour_CIELAB": {"L*": 70, "a*": 0, "b*": -6, "C*": 6}, "sunlight_absorbed_by_an_opaque_piece_percent": 60, "daylight_through_a_10_nm_film_percent": 32, "width_of_hyperbolic_range_eV": 0.0, "absorption_of_a_small_sphere_in_water_um2_per_um3": {"400 to 700 nm": 9.6, "700 to 1350 nm": 3.5}, "mean_interband_ε2_from_800_to_2500_nm": 10}, "ground_state": {"method": "r²SCAN+rVV10", "program": "dft", "energy_above_hull_meV_per_atom": 34, "magnetic_order": "none"}, "notes_on_the_results": {"notes": ["In this method it is a semimetal, whose few free carriers depend on how the Fermi level is smeared. Their plasma energy comes out about 1.1 eV (1.3 at 9° from a, 0.9 along b and 0.9 nearly perpendicular to the ab plane), which is too rough to count as a value, and the plasmon gets none either.", "Up to 8 eV, the mean ε₂ of the transitions between bands has local peaks of 11 at 0.7 eV and 18 at 2.7 eV. It is already over 1 at 0.3 eV, the lowest energy that is looked at, so no onset is given.", "At 633 nm, depending on the polarisation, the reflectance runs from 35 to 45%, a contrast of 10 points.", "The absorption of a small sphere of it in water has no strong, clear peak between 0.5 and 5 eV, but rises to 52 μm² per μm³ by 5 eV. The sphere's plasmon needs ε₁ near −3.5 and a small ε₂.", "From 3.44 eV to 5.24 eV, ε₁ is negative for one polarisation and positive for another. But to count as hyperbolic it has to be larger in size than ε₂ in both, and no such range is 0.05 eV wide. Within that stretch it comes nearest at 3.80 eV, where ε is −6.3 + 14i along b and 4.8 + 7.7i along a.", "The remaining notes are on the crystal's structure and ground state.", "The crystal lies 34 meV per atom above another structure of this formula, one from Alexandria in space group P2_1/m.", "The ground state's bands, in r²SCAN+rVV10, touch or overlap only slightly, and that functional can close a real gap."]}, "run_times": {"this_property": ["r²SCAN+rVV10 single point with independent-particle optics (6 atoms, 405 k-points, 99 bands, k·p interpolation between the k-points): 71 s on 16 vCPUs (Intel Xeon)."]}}